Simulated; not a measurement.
{"formula": "CsNa2BiCl6", "space_group": "R3", "property": "orbital make-up of the electronic states", "method": {"name": "r²SCAN+rVV10, with Löwdin's projections of the states", "program": "our DFT code", "known_error": "In our tests on 61 crystals, our DFT code and VASP agreed within 0.05 eV on a centre and 1 point on a share nine times in ten, but another choice of orbitals often changes a share by 10 to 60% of itself, and typically moves a centre by 0.1 eV, or by 0.3 for an early metal's d and 0.7 for a metal's p."}, "notes": ["Our DFT code projects the states on free atoms' orbitals, made orthogonal by Löwdin's method, and our own script averages over energy, so counts and shares are approximate.", "A shell's centre is the mean energy of the middle 80% of its filled states, over all its element's atoms, and its marks are the means around their 10% and 90% points. Its count includes its share of the bonds, so a formally empty shell has one too.", "Energies are from the valence-band top, and states are counted down to −17 eV. A shell may have gaps between its marks, so its centre is a mean and needn't be a level. Weight in a distant band can pull a mark far out, and the centre too.", "The shares of the highest filled and the lowest empty state are means over any states that are degenerate with them. Those within 0.3 eV can differ, since a flatter band nearby can outweigh that state.", "The rest of the states lies in shells that aren't named, such as most elements' outer s, or in no orbital, as between the atoms. Most metals' empty p shells aren't projected on, so their neighbours' counts and shares take in part of that weight.", "The empty d shell of Cs isn't projected on, so the other atoms' shares take in part of that weight.", "These states are calculated without spin–orbit coupling, which would split Bi 6p and Cs 5p.", "The remaining notes are on the crystal's structure and ground state.", "Without spin–orbit coupling, the gap in r²SCAN+rVV10 of a compound of Pb, Bi or Po can be far wider than the real one, as it is in PbTe and Bi₂Te₃.", "With spin–orbit coupling a gap in r²SCAN+rVV10 is usually too narrow, so it needn't be nearer the real one than the gap without."], "structure": {"cell": {"a": 7.216, "c": 19.384}, "sites": [["Cs", "3a", 0, 0, 0], ["Na", "3a", 0, 0, 0.2176], ["Na", "3a", 0, 0, 0.7406], ["Bi", "3a", 0, 0, 0.5447], ["Cl", "9b", -0.0085, 0.3269, 0.1438], ["Cl", "9b", 0.1303, 0.7821, 0.3031]], "relaxed_in": "r²SCAN+rVV10", "starting_structure": "a calculated one from the Alexandria database"}, "values": {"filled_shells": {"Cs 5p": {"electrons_per_atom": 6.0, "centre_eV": -6.08, "lower_mark_eV": -6.1, "upper_mark_eV": -5.8}, "Bi 6s": {"electrons_per_atom": 2.0, "centre_eV": -8.64, "lower_mark_eV": -12.3, "upper_mark_eV": -1.8}, "Bi 6p": {"electrons_per_atom": 1.8, "centre_eV": null, "lower_mark_eV": null, "upper_mark_eV": -2.5}, "Cl 3p": {"electrons_per_atom": 5.6, "centre_eV": -1.3, "lower_mark_eV": -2.8, "upper_mark_eV": -0.5}}, "shares_within_0.3_eV_of_the_valence_band_top_percent": {"Cl 3p": 86, "Bi 6s": 12, "the rest": 1}, "shares_within_0.3_eV_of_the_conduction_band_bottom_percent": {"Bi 6p": 62, "Cl 3p": 23, "the rest": 15}, "shares_of_the_highest_filled_state_percent": {"Cl 3p": 87, "Bi 6s": 11, "the rest": 1}, "shares_of_the_lowest_empty_state_percent": {"Bi 6p": 60, "Cl 3p": 21, "the rest": 19}}, "ground_state": {"method": "r²SCAN+rVV10", "program": "our DFT code", "energy_above_hull_meV_per_atom": 35, "magnetic_order": "none"}, "notes_on_the_results": {"notes": ["Part of Bi 6p lies far down, among the s bands, which pull its lower mark down to −13.6 eV, and can pull its centre too, which comes out at −4.08 eV, so neither is given as a value.", "The highest energy at which Cs 5p holds most of the states is −5.97 eV, and the next band begins 2.75 eV above that."]}, "run_times": {"this_property": ["Our DFT code, r²SCAN+rVV10 single point with density of states (10 atoms, 5×5×5 k-mesh, 10×10×10 k-mesh for the density of states): 42 s on 16 vCPUs (Intel Xeon)."]}}